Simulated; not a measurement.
{"formula": "Sr2PdF6", "space_group": "Cmce", "property": "band gap", "method": {"name": "HSE06, without phonons or spin–orbit coupling, but for the values that name the coupling", "program": "dft", "known_error": "We have no test on such crystals, and in our tests on nine compounds of Pd, Pt or Ir without moments, none an oxide, fluoride or chloride, HSE06 missed the measured gap by 0.3 eV on average, either way."}, "notes": ["If this gap lies between the filled and the empty d levels of Pd, excitations within that shell can absorb light far below it.", "HSE06's band edges were sought on its k-mesh, at points where the ground state's bands lie at or near their edges, and where its own levels pointed to a narrower gap. So a place that symmetry doesn't fix is usually taken from those bands, and is only rough.", "Coordinates of k are in the reciprocal axes of the conventional cell."], "values": {"band_gap_eV": 3.94, "gap_type": "indirect", "valence_top_at": "zone-boundary point k = (1, 0, 0)", "conduction_bottom_at": "near k = (0, 0.5, 0.4)", "least_direct_gap_eV": 3.98, "least_direct_gap_at": "near k = (0.08, 0.43, 0.43)", "band_gap_with_spin_orbit_eV": 3.9}, "structure": {"cell": {"a": 16.567, "b": 5.811, "c": 5.806}, "sites": [["Sr", "8d", 0.3362, 0, 0], ["Pd", "4a", 0, 0, 0], ["F", "8e", 0.25, 0.2417, 0.25], ["F", "16g", 0.0861, 0.1673, 0.8322]], "relaxed_in": "r²SCAN", "starting_structure": "a guess, made by putting other elements into another crystal's structure, and relaxing or resizing it with learned potentials"}, "ground_state": {"method": "r²SCAN", "program": "dft", "energy_above_hull_meV_per_atom": 1, "band_gap_eV": 2.02, "magnetic_order": "none"}, "notes_on_the_results": {"notes": ["The gap with spin–orbit coupling is HSE06's, less the 0.04 eV that the coupling takes from the gap in r²SCAN on this structure."]}, "run_times": {"this_property": ["HSE06 single point with band energies (18 atoms, 36 k-points, bands at 5 k-points): 31 s on 16 vCPUs (AMD EPYC).", "r²SCAN+SOC single point with band energies (18 atoms, 36 k-points, with a search for the band edges over many further k-points): 20 s on 16 vCPUs (AMD EPYC).", "Together these used 14 vCPU-minutes.", "Of these, the runs added for a study of the band edges with spin–orbit coupling (methods run: r²SCAN+SOC) used 5.3 vCPU-minutes.", "A calculation may also rest on runs that weren't added for it."]}}